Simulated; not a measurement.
{"formula": "Sr3Fe2O5", "space_group": "Cmmm", "property": "band gap and magnetic moments under pressure", "method": {"name": "r²SCAN+U (U = 2.5 eV on Fe), from cells of slightly less and more volume with the shape and atoms relaxed, at 0 K", "program": "dft", "known_error": "In our tests of r²SCAN on nine mostly stiff crystals without moments, the gap's dE/d ln V was on average 1.0 eV from the measured one and its dE/dP 7 meV per GPa, though a soft crystal's error per GPa can be many times that, and those tests say nothing of a magnet's slopes."}, "notes": ["The remaining notes are on the crystal's structure and ground state.", "A real form can lie above another if it is made at high pressure or temperature. DFT can also misrank two forms, as r²SCAN puts rutile above anatase, and hcp Co above bcc.", "In our tests on oxides, the gap in r²SCAN with a U missed measured ones by 0.5 eV on average, and was about as often too wide as too narrow.", "r²SCAN+U can choose the wrong magnetic order, or give one to a crystal that really has none."], "caution": "Some of these results are doubtful; see the notes after them.", "structure": {"cell": {"a": 4.047, "b": 20.872, "c": 3.361}, "sites": [["Sr", "2a", 0, 0, 0], ["Sr", "4i", 0, 0.1878, 0], ["Fe", "4j", 0, 0.4035, 0.5], ["O", "2c", 0.5, 0, 0.5], ["O", "4j", 0, 0.0958, 0.5], ["O", "4j", 0, 0.3083, 0.5]], "relaxed_in": "r²SCAN+U (U = 2.5 eV on Fe)", "starting_structure": "a calculated one from the Materials Project"}, "values": {"gap_slope_with_pressure_meV_per_GPa": -8.9, "gap_slope_with_log_volume_eV": 0.74, "least_direct_gap_slope_with_log_volume_eV": 0.57, "log_moment_slope_with_log_volume": 0.06, "hydrostatic_bulk_modulus_GPa": 82.8}, "ground_state": {"method": "r²SCAN+U", "program": "dft", "energy_above_hull_meV_per_atom": 88, "band_gap_eV": 1.44, "magnetic_order": "antiferromagnetic"}, "notes_on_the_results": {"notes": ["With 2% less and more volume (steps of 0.02 in ln V), and the shape and atoms relaxed, in the same magnetic order, the pressure changes by +1.81 and −1.51 GPa, which is a bulk modulus of 82.8 GPa. Each 1% of volume changes a by 0.06%, b by 0.50% and c by 0.44%.", "The r²SCAN+U gap changes by −19 meV when squeezed and by +11 meV when stretched, so dE/d ln V is 0.74 eV and dE/dP is −8.9 meV per GPa. The two sides differ, so that slope is rough.", "The least direct gap changes by −15 meV when squeezed and by +8 meV when stretched, so its dE/d ln V is 0.57 eV and its dE/dP is −6.9 meV per GPa. The two sides differ, so that slope is rough.", "The integral of the spin density's size, which is 0.78 μB per atom, changes by −0.12% when squeezed and by +0.11% when stretched, so d ln m/d ln V is 0.06.", "A small strain leads to a lower energy, so the structure may be unstable, and these results are for it with its symmetry kept.", "A slope of under 1 eV in the volume is within the method's error, so even its sign is unsure.", "The remaining notes are on the crystal's structure and ground state.", "Another structure of this formula, one from the Materials Project in space group Immm, lies 73 meV per atom below the crystal.", "The lowest calculated mixture of competing phases rests on the fitted energy of Fe, with which that metal's compounds are usually off by 0.1 eV for each of its atoms, and seldom by over 0.3. Alloys and other metal-rich compounds of Fe are left out in r²SCAN+U, and one of them might lower the mixture."]}, "run_times": {"this_property": ["r²SCAN+U relaxation in a fixed cell, 9 runs (20 atoms, 147 k-points, spin-polarised): from 20 s (3 steps) to 46 s (4 steps) on 16 vCPUs (AMD EPYC), summing to 5.3 min.", "r²SCAN+U single point with band energies, 3 runs (20 atoms, 147 k-points, bands at 54 k-points, spin-polarised): 23 to 33 s each on 16 vCPUs (AMD EPYC), summing to 80 s.", "Together these used 1.8 vCPU-hours."]}}